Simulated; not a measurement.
{"formula": "C14H14N2", "space_group": "P-1", "property": "Bader charges", "method": {"name": "r²SCAN+rVV10, with Bader's analysis of the density", "program": "our DFT code", "known_error": "In our tests on over 100 crystals, our DFT code's and VASP's mean charges of an element differed by 0.01 e in the median, and by about 0.3 e at most, in perchlorates, where our DFT code's match a calculation with all the electrons."}, "notes": ["Sites are numbered by element in the order of the structure's list, and are given only where an element's atoms differ by 0.05 e or more.", "A Bader charge is not an oxidation state: in a salt it's usually smaller, and in an alloy it also counts how the atoms share the space.", "Our own script averages the atoms' charges, and gives any maximum of the density on a bond between two like atoms of a non-metal or metalloid to those atoms.", "The remaining notes are on the crystal's structure and ground state.", "In a crystal of molecules, the gap in r²SCAN+rVV10 was typically 35 to 45% narrower than by G₀W₀ in our tests."], "values": {"mean_charges_e": {"C": 0.04, "H": 0.08, "N": -0.83}, "charges_of_unlike_sites_e": {"C1": -0.05, "C2": -0.07, "C3": -0.05, "C4": -0.06, "C5": -0.05, "C6": -0.03, "C7": -0.04, "C8": 0.66, "C9": -0.05, "C10": 0.41, "C11": 0.03, "C12": -0.05, "C13": -0.05, "C14": -0.03, "H1": 0.05, "H2": 0.06, "H3": 0.04, "H4": 0.05, "H5": 0.42, "H6": 0.05, "H7": 0.07, "H8": 0.04, "H9": 0.06, "H10": 0.05, "H11": 0.04, "H12": 0.06, "H13": 0.08, "H14": 0.03}, "mean_basin_volumes_Å3": {"C": 10.8, "H": 6.5, "N": 13.4}}, "structure": {"cell": {"a": 7.057, "b": 7.769, "c": 10.581, "alpha": 80.07, "beta": 73.23, "gamma": 81.08}, "sites": [["C", "2i", 0.031, 0.2567, 0.082], ["C", "2i", 0.052, 0.2195, 0.3083], ["C", "2i", 0.1169, 0.294, 0.1756], ["C", "2i", 0.101, 0.8877, 0.6529], ["C", "2i", 0.1203, 0.8526, 0.8789], ["C", "2i", 0.1897, 0.9239, 0.7461], ["C", "2i", 0.22, 0.6978, 0.3336], ["C", "2i", 0.2857, 0.2238, 0.6587], ["C", "2i", 0.2795, 0.7823, 0.2043], ["C", "2i", 0.3223, 0.5369, 0.3721], ["C", "2i", 0.3577, 0.0387, 0.7026], ["C", "2i", 0.4409, 0.7089, 0.1111], ["C", "2i", 0.4586, 0.4514, 0.8504], ["C", "2i", 0.4839, 0.4622, 0.2785], ["H", "2i", 0.0813, 0.3128, -0.0216], ["H", "2i", 0.1233, 0.2446, 0.3805], ["H", "2i", 0.093, 0.7555, 0.4049], ["H", "2i", 0.1543, 0.9435, 0.5492], ["H", "2i", 0.1647, 0.5227, 0.572], ["H", "2i", 0.1866, 0.8813, 0.9524], ["H", "2i", 0.2344, 0.3794, 0.1468], ["H", "2i", 0.1808, 0.299, 0.7333], ["H", "2i", 0.1988, 0.9072, 0.177], ["H", "2i", 0.3336, 0.5121, 0.9215], ["H", "2i", 0.4224, 0.0351, 0.7855], ["H", "2i", 0.4748, 0.9884, 0.6202], ["H", "2i", 0.4367, 0.6614, 0.6918], ["H", "2i", 0.4883, 0.7754, 0.0102], ["N", "2i", 0.2609, 0.4545, 0.5012], ["N", "2i", 0.3392, 0.2893, 0.536]], "relaxed_in": "r²SCAN+rVV10", "starting_structure": "a measured one from the Crystallography Open Database"}, "ground_state": {"method": "r²SCAN+rVV10", "program": "our DFT code", "energy_above_hull_meV_per_atom": 193, "magnetic_order": "none"}, "notes_on_the_results": {"notes": ["The remaining notes are on the crystal's structure and ground state.", "Its volume ends 9% smaller than in the measured structure from which it began. The calculation leaves out thermal and zero-point expansion."]}, "run_times": {"this_property": ["Our DFT code, r²SCAN+rVV10 single point with Bader charges (60 atoms, 90 k-points): 27 s on 16 vCPUs (AMD EPYC)."]}}